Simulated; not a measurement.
{"formula": "Ca3Mg7Al2", "space_group": "R-3m", "property": "Bader charges", "method": {"name": "r²SCAN, with Bader's analysis of the density", "program": "our DFT code", "known_error": "In our tests on over 100 crystals, our DFT code's and VASP's mean charges of an element differed by 0.01 e in the median, and by about 0.3 e at most, in perchlorates, where our DFT code's match a calculation with all the electrons."}, "notes": ["Sites are numbered by element in the order of the structure's list, and are given only where an element's atoms differ by 0.05 e or more.", "A Bader charge is not an oxidation state: in a salt it's usually smaller, and in an alloy it also counts how the atoms share the space.", "Our own script averages the atoms' charges, and gives any maximum of the density on a bond between two like atoms of a non-metal or metalloid to those atoms.", "Electrons between the atoms, as in an electride, count as an atom's unless the density has a maximum there."], "structure": {"cell": {"a": 6.081, "c": 29.008}, "sites": [["Ca", "3a", 0, 0, 0], ["Ca", "6c", 0, 0, 0.1443], ["Mg", "3b", 0, 0, 0.5], ["Mg", "18h", 0.1655, 0.8345, 0.2541], ["Al", "6c", 0, 0, 0.3337]], "relaxed_in": "r²SCAN", "starting_structure": "a calculated one from the Alexandria database"}, "values": {"mean_charges_e": {"Ca": 1.29, "Mg": 0.31, "Al": -3.0}, "charges_of_unlike_sites_e": {"Ca1": 1.36, "Ca2": 1.25, "Mg1": 0.0, "Mg2": 0.36}, "mean_basin_volumes_Å3": {"Ca": 17.7, "Mg": 21.6, "Al": 52.7}}, "ground_state": {"method": "r²SCAN", "program": "our DFT code", "energy_above_hull_meV_per_atom": 64, "magnetic_order": "none"}, "run_times": {"this_property": ["Our DFT code, r²SCAN single point with Bader charges (12 atoms, 320 k-points): 34 s on 4 vCPUs (AMD EPYC)."]}}